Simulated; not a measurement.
{"series": "adsorption of a growth species, as the reaction changes (crystal: InP; face: (110); cover: none)", "what_changes": "the reaction", "about": "These values are gathered from the members' own records, and the series may have further members that aren't given here. A pair of members is compared in the methods that have both. The methods disagree on it if two put it in opposite orders, each by more than any stated margin, and it's otherwise too close to tell if one is within that margin. Signs are counted likewise. A percentage is null where the mean size is within the margin. Agreement between methods doesn't show that they're right.", "quantities": [{"quantity": "the adsorption energy, in eV", "methods_and_checks": ["Plane-wave PAW DFT on slabs in VASP 6.6.1, with no zero-point terms. A learned potential proposed the structures, r²SCAN+rVV10 converged them, and any other method is a single point on those. This sort of step hasn't been checked against measurements. Where 17 of our saddles' energies from the gas were set against experiments, mostly for small molecules on silicon and metals, r²SCAN+rVV10 was off by 0.38 eV on average (70% of their mean size), and too low in 16. On the same structures the error was 0.30 eV (55%) in rev-vdW-DF2, 0.28 eV (51%) in RPBE. These checks, and any counts of repeated searches, are from calculations in our DFT code, another code. On our DFT code's structures for 81 cases, VASP's barriers and energies differed from that code's by a mean 0.016 eV in r²SCAN+rVV10 (1.4% of their mean size), by 0.009 eV or less in HSE06-D3(BJ) and RPBE (under 1%), and by 0.031 eV in rev-vdW-DF2 (3%). In the 38 quickest of 64 cases that were repeated whole, r²SCAN+rVV10's values differed by a median 0.013 eV (1%). But three of those searches ended with another path or site, and had values up to fourfold, or 1.5 eV, apart. RPBE has no dispersion term, so can put a state that dispersion binds, as it does a large adsorbed molecule, far too high. The methods' agreement is therefore also counted without it."], "members": [{"member": "As₄(g) → As₄*", "r²SCAN+rVV10": -0.84, "HSE06-D3(BJ)": -1.23, "rev-vdW-DF2": -0.8, "RPBE": 0.12}, {"member": "GaCl(g) → GaCl*", "r²SCAN+rVV10": -1.56, "HSE06-D3(BJ)": -1.59, "rev-vdW-DF2": -1.3, "RPBE": -0.59}, {"member": "InCl(g) → InCl*", "r²SCAN+rVV10": -1.68, "HSE06-D3(BJ)": -1.76, "rev-vdW-DF2": -1.42, "RPBE": -0.62}, {"member": "P₂(g) → P₂*", "r²SCAN+rVV10": -1.22, "HSE06-D3(BJ)": -1.51, "rev-vdW-DF2": -1.19, "RPBE": -0.34}], "agreement": {"margin": 0.03, "all methods but RPBE": {"on_each_member's_sign": {"agree": 4, "disagree": 0}, "on_each_pair's_order": {"agree": 6, "disagree": 0}}, "all methods": {"on_each_member's_sign": {"agree": 3, "disagree": 1}, "on_each_pair's_order": {"agree": 5, "disagree": 0, "too_close_to_tell": 1}}, "HSE06-D3(BJ) against r²SCAN+rVV10": {"on_each_member's_sign": {"agree": 4, "disagree": 0}, "on_each_pair's_order": {"agree": 6, "disagree": 0}, "mean_difference": -0.198, "mean_absolute_difference_as_percent_of_the_mean_size": 14.9, "mean_absolute_difference_in_changes_between_members_as_percent_of_their_mean_size": 45.1}, "rev-vdW-DF2 against r²SCAN+rVV10": {"on_each_member's_sign": {"agree": 4, "disagree": 0}, "on_each_pair's_order": {"agree": 6, "disagree": 0}, "mean_difference": 0.147, "mean_absolute_difference_as_percent_of_the_mean_size": 11.1, "mean_absolute_difference_in_changes_between_members_as_percent_of_their_mean_size": 31.8}, "RPBE against r²SCAN+rVV10": {"on_each_member's_sign": {"agree": 3, "disagree": 1}, "on_each_pair's_order": {"agree": 5, "disagree": 0, "too_close_to_tell": 1}, "mean_difference": 0.968, "mean_absolute_difference_as_percent_of_the_mean_size": 73.0, "mean_absolute_difference_in_changes_between_members_as_percent_of_their_mean_size": 19.2}}}]}